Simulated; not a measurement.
{"material": "amorphous Hf₀.₈Zr₀.₂O₂ on monolayer MoTe₂", "family": "amorphous insulators on monolayer channels", "design": {"channel": "MoTe2", "host": "Hf", "guest": "Zr", "share": 0.2, "nitrogen": 0}, "what": "one cell of amorphous Hf₀.₈Zr₀.₂O₂", "formula": "Hf28Zr7O70", "method": "Quenched from the melt with the learned potential PET-MAD, which also gave the vibrations, and relaxed with its cell in r²SCAN (our DFT code). The gap with vibrations is from one snapshot, so its difference from the gap at rest is noisy. A gap is at Γ. It passes over one filled level for every 20 anions, and up to as many empty ones that are spread over fewer than ten atoms. The optical permittivity is from r²SCAN in VASP.", "check_against_measurements": {"summary": "This method failed its check, against 20 barriers for holes by photoemission on MoS₂ and WS₂ of one or more layers. A change of insulator was 1.31 eV off (root mean square), where 0.5 was allowed and predicting no change gives 1.28. The values were 1.0 eV off, and the worst, one each of TiO₂ and ZnO, 2.5 eV. Three changes of channel on silica were 0.95 eV off, against 0.57. Six conduction edges by internal photoemission were from 0.4 eV too low to 1.4 eV too high. These figures are from before hydrogen was tethered to the anions in the melt. The channel's gap, which the barrier for electrons subtracts, is unchecked, as are the density, the permittivity and the bonds.", "properties": {}}, "caveats": ["By our own rule, a cell is partly crystallised if its cations' strongest Bragg peak is over half a perfect crystal's. Glassy ones have 0.15 to 0.4 of it, and some lie between.", "The hybrid's gaps of these glasses can miss those of real films by about 2 eV either way. Silica's is 9.9 eV against a measured 8.9 (Afanas'ev and Stesmans, 2000)."], "quench_ps": 14.1, "partly_crystallised": false, "density_g_cm3": 8.411, "optical_permittivity_zz": 4.319, "gap_ev": {"r2scan": 4.643, "hse06": 5.758, "dielectric_dependent_pbe0": 6.345, "dielectric_dependent_pbe0_with_vibrations": 6.148}, "cations": {"Hf": {"anions_around": 6.536, "median_bond_angstrom": 2.115}, "Zr": {"anions_around": 6.286, "median_bond_angstrom": 2.119}}, "largest_force_left_ev_angstrom": 0.059, "structure_from_learned_potential": {"lattice_angstrom": [[11.029, 0.0, 0.0], [0.0, 11.029, 0.0], [0.0, 0.0, 11.029]], "sites_fractional": [["O", 0.0661, 0.5454, 0.4346], ["Hf", 0.388, 0.4166, 0.2852], ["Hf", 0.8873, 0.9144, 0.9801], ["O", 0.5476, 0.4693, 0.1642], ["Hf", 0.5006, 0.7342, 0.7787], ["Hf", 0.8492, 0.0223, 0.4131], ["O", 0.3343, 0.0072, 0.9712], ["O", 0.4492, 0.3973, 0.8915], ["O", 0.6344, 0.0508, 0.7572], ["O", 0.2657, 0.5697, 0.6547], ["O", 0.4572, 0.2571, 0.2096], ["O", 0.9726, 0.606, 0.8926], ["O", 0.2355, 0.3053, 0.6724], ["Zr", 0.6115, 0.3053, 0.0899], ["O", 0.2261, 0.0605, 0.2219], ["Zr", 0.7907, 0.0882, 0.6907], ["Hf", 0.7254, 0.7873, 0.5296], ["Hf", 0.4147, 0.555, 0.9978], ["Hf", 0.1109, 0.1559, 0.6243], ["Hf", 0.3182, 0.8819, 0.5761], ["O", 0.7429, 0.3798, 0.3424], ["O", 0.0042, 0.4763, 0.117], ["O", 0.9882, 0.0325, 0.2582], ["O", 0.3414, 0.6529, 0.868], ["O", 0.1562, 0.1495, 0.8291], ["Hf", 0.6565, 0.5535, 0.3071], ["Hf", 0.2048, 0.9517, 0.8463], ["O", 0.7735, 0.1649, 0.5141], ["O", 0.0256, 0.332, 0.5414], ["Zr", 0.124, 0.1651, 0.3343], ["O", 0.4212, 0.038, 0.5585], ["O", 0.5803, 0.6133, 0.9136], ["O", 0.2371, 0.1774, 0.4809], ["O", 0.5314, 0.5657, 0.6961], ["O", 0.9746, 0.2767, 0.309], ["Hf", 0.1595, 0.6065, 0.8127], ["O", 0.2663, 0.8111, 0.1751], ["Hf", 0.3955, 0.2178, 0.5836], ["Hf", 0.8669, 0.7439, 0.2135], ["O", 0.7822, 0.5137, 0.7799], ["O", 0.6247, 0.725, 0.2367], ["O", 0.4048, 0.6165, 0.3436], ["O", 0.9089, 0.0096, 0.8199], ["Hf", 0.8486, 0.6782, 0.771], ["Hf", 0.9159, 0.4282, 0.3949], ["O", 0.166, 0.7964, 0.5207], ["O", 0.7909, 0.7834, 0.903], ["O", 0.477, 0.9811, 0.2158], ["O", 0.7266, 0.2954, 0.7042], ["Hf", 0.2986, 0.2913, 0.8565], ["O", 0.542, 0.4434, 0.4088], ["O", 0.8452, 0.5937, 0.3298], ["O", 0.7515, 0.1035, 0.2811], ["O", 0.0188, 0.0849, 0.4803], ["O", 0.2009, 0.448, 0.9171], ["Hf", 0.8777, 0.1789, 0.1791], ["O", 0.8143, 0.4393, 0.5457], ["Hf", 0.4971, 0.0259, 0.8651], ["Hf", 0.666, 0.3154, 0.5049], ["O", 0.2812, 0.2476, 0.0288], ["O", 0.7667, 0.8691, 0.1179], ["O", 0.043, 0.2279, 0.0791], ["Hf", 0.6083, 0.4263, 0.7849], ["O", 0.078, 0.9807, 0.9899], ["O", 0.0429, 0.5121, 0.6947], ["O", 0.4617, 0.7074, 0.0852], ["O", 0.3057, 0.4934, 0.1367], ["O", 0.3793, 0.8968, 0.7659], ["O", 0.6256, 0.6449, 0.4688], ["O", 0.4068, 0.1694, 0.767], ["Hf", 0.5134, 0.0233, 0.3921], ["Zr", 0.8685, 0.4787, 0.9992], ["Hf", 0.1693, 0.4518, 0.5602], ["O", 0.6518, 0.9329, 0.4427], ["O", 0.6792, 0.3908, 0.9494], ["O", 0.855, 0.8307, 0.386], ["O", 0.8285, 0.9472, 0.5873], ["O", 0.3905, 0.8798, 0.404], ["O", 0.9338, 0.3433, 0.885], ["O", 0.1376, 0.7864, 0.818], ["O", 0.9521, 0.1998, 0.7131], ["O", 0.5592, 0.8593, 0.9163], ["O", 0.431, 0.7413, 0.6003], ["Hf", 0.6418, 0.7442, 0.0418], ["Hf", 0.4232, 0.7751, 0.2532], ["Hf", 0.3784, 0.1087, 0.1209], ["Zr", 0.1183, 0.9015, 0.1684], ["O", 0.5349, 0.1473, 0.0069], ["O", 0.3276, 0.4219, 0.4683], ["O", 0.9844, 0.7962, 0.0801], ["O", 0.5263, 0.2015, 0.4461], ["O", 0.2158, 0.3231, 0.2683], ["O", 0.6762, 0.7567, 0.7009], ["Hf", 0.4504, 0.5642, 0.5319], ["Hf", 0.9043, 0.3804, 0.6965], ["O", 0.1873, 0.995, 0.6644], ["O", 0.8901, 0.71, 0.5946], ["Hf", 0.1547, 0.379, 0.0997], ["O", 0.5175, 0.3529, 0.6268], ["Zr", 0.9895, 0.1651, 0.9099], ["Zr", 0.0224, 0.7245, 0.4587], ["O", 0.7904, 0.326, 0.1223], ["O", 0.8491, 0.0931, 0.0216], ["O", 0.0444, 0.7718, 0.2863], ["O", 0.7776, 0.616, 0.095]]}, "structure_after_r2scan": {"lattice_angstrom": [[10.829, -0.056, 0.038], [-0.056, 10.939, -0.041], [0.038, -0.041, 11.261]], "sites_fractional": [["O", 0.0723, 0.5467, 0.4383], ["Hf", 0.3861, 0.4184, 0.2855], ["Hf", 0.8852, 0.9108, 0.9814], ["O", 0.5449, 0.4738, 0.1641], ["Hf", 0.5028, 0.735, 0.7788], ["Hf", 0.8473, 0.0196, 0.4165], ["O", 0.3303, 0.0039, 0.9687], ["O", 0.4605, 0.3884, 0.9081], ["O", 0.6301, 0.0406, 0.7499], ["O", 0.2678, 0.5752, 0.6559], ["O", 0.4515, 0.2582, 0.2015], ["O", 0.9775, 0.6032, 0.8951], ["O", 0.2357, 0.3065, 0.6752], ["Zr", 0.5949, 0.3149, 0.0701], ["O", 0.2242, 0.0638, 0.2214], ["Zr", 0.7893, 0.087, 0.6905], ["Hf", 0.7258, 0.7852, 0.5346], ["Hf", 0.4056, 0.5561, 0.996], ["Hf", 0.1104, 0.1543, 0.6225], ["Hf", 0.3267, 0.8843, 0.5741], ["O", 0.7478, 0.38, 0.3443], ["O", 0.002, 0.4729, 0.1169], ["O", 0.9829, 0.032, 0.261], ["O", 0.3393, 0.6612, 0.8692], ["O", 0.1554, 0.1486, 0.8324], ["Hf", 0.66, 0.5514, 0.3014], ["Hf", 0.2006, 0.9518, 0.8435], ["O", 0.7704, 0.1639, 0.5174], ["O", 0.0261, 0.3315, 0.5423], ["Zr", 0.1214, 0.1652, 0.3364], ["O", 0.4284, 0.0416, 0.5551], ["O", 0.5762, 0.6112, 0.9129], ["O", 0.2373, 0.1801, 0.4809], ["O", 0.5269, 0.565, 0.6997], ["O", 0.9687, 0.274, 0.3105], ["Hf", 0.1614, 0.6082, 0.8119], ["O", 0.2674, 0.8148, 0.1758], ["Hf", 0.3967, 0.2203, 0.5819], ["Hf", 0.864, 0.7461, 0.216], ["O", 0.7849, 0.5198, 0.7707], ["O", 0.6235, 0.7254, 0.2391], ["O", 0.3998, 0.6172, 0.3469], ["O", 0.9011, 0.0102, 0.825], ["Hf", 0.8602, 0.6818, 0.7663], ["Hf", 0.9202, 0.4288, 0.3985], ["O", 0.1718, 0.8007, 0.5158], ["O", 0.7944, 0.7724, 0.9055], ["O", 0.4791, 0.9831, 0.2154], ["O", 0.7269, 0.2933, 0.7114], ["Hf", 0.2974, 0.2868, 0.8576], ["O", 0.542, 0.4433, 0.4019], ["O", 0.8521, 0.5931, 0.3282], ["O", 0.74, 0.0961, 0.2907], ["O", 0.019, 0.084, 0.4806], ["O", 0.2136, 0.4537, 0.9195], ["Hf", 0.864, 0.177, 0.1837], ["O", 0.8153, 0.4371, 0.5466], ["Hf", 0.496, 0.0237, 0.8638], ["Hf", 0.6671, 0.3168, 0.4989], ["O", 0.2774, 0.2449, 0.0267], ["O", 0.7626, 0.8676, 0.1162], ["O", 0.0343, 0.2273, 0.0813], ["Hf", 0.6127, 0.4299, 0.7862], ["O", 0.0757, 0.9782, 0.988], ["O", 0.0409, 0.5151, 0.6958], ["O", 0.4587, 0.7056, 0.0865], ["O", 0.3033, 0.4945, 0.1388], ["O", 0.379, 0.8967, 0.764], ["O", 0.6311, 0.6397, 0.4674], ["O", 0.4107, 0.1728, 0.766], ["Hf", 0.5236, 0.0276, 0.3867], ["Zr", 0.8721, 0.484, 0.9958], ["Hf", 0.1719, 0.4539, 0.5635], ["O", 0.6534, 0.9312, 0.451], ["O", 0.6946, 0.4018, 0.9443], ["O", 0.8541, 0.829, 0.3883], ["O", 0.8344, 0.9465, 0.5893], ["O", 0.3976, 0.8818, 0.4029], ["O", 0.9385, 0.3451, 0.8835], ["O", 0.1232, 0.7869, 0.8094], ["O", 0.9538, 0.1979, 0.7144], ["O", 0.5607, 0.8581, 0.9164], ["O", 0.4435, 0.7456, 0.5987], ["Hf", 0.6397, 0.7401, 0.0411], ["Hf", 0.4236, 0.7733, 0.2558], ["Hf", 0.379, 0.1036, 0.1191], ["Zr", 0.117, 0.9037, 0.1672], ["O", 0.5329, 0.1443, 0.002], ["O", 0.3285, 0.421, 0.4703], ["O", 0.9824, 0.7938, 0.0827], ["O", 0.5227, 0.2069, 0.4396], ["O", 0.2105, 0.3254, 0.2689], ["O", 0.6843, 0.7537, 0.7044], ["Hf", 0.4574, 0.5639, 0.5314], ["Hf", 0.9039, 0.3785, 0.6965], ["O", 0.1908, 0.9971, 0.6645], ["O", 0.8948, 0.7099, 0.5901], ["Hf", 0.1548, 0.3758, 0.102], ["O", 0.522, 0.3587, 0.6206], ["Zr", 0.9844, 0.1653, 0.9145], ["Zr", 0.0259, 0.7269, 0.4539], ["O", 0.7665, 0.3142, 0.1254], ["O", 0.8459, 0.0889, 0.0277], ["O", 0.0459, 0.7756, 0.285], ["O", 0.7753, 0.6128, 0.1021]]}, "run_times": ["r²SCAN and HSE06 on the channel in our DFT code, 2 runs (3 to 12 atoms): 17 to 235 s each on 16 vCPUs (AMD EPYC, Intel Xeon).", "melt, quench and vibrations of the glass with PET-MAD, 6 runs (105 atoms): 1,433 to 2,146 s each on 4 vCPUs (AMD EPYC).", "r²SCAN relaxation of the glass in our DFT code, 6 runs (105 atoms): 159 to 619 s each on 16 vCPUs (AMD EPYC, Intel Xeon).", "levels of the glass in our DFT code, once with HSE06 and twice with dielectric-dependent PBE0, 6 runs (105 atoms): 418 to 557 s each on 16 vCPUs (AMD EPYC).", "melt and quench of the film with PET-MAD, 16 runs (147 atoms): 833 to 2,819 s each on 4 vCPUs (AMD EPYC, Intel Xeon).", "relaxation of the sheet on the film with PET-MAD and D3, 16 runs (183 atoms): 457 to 833 s each on 4 vCPUs (AMD EPYC).", "r²SCAN+rVV10 relaxation of the stack in our DFT code, 16 runs (183 atoms): 135 to 378 s each on 16 vCPUs (AMD EPYC, Intel Xeon)."]}